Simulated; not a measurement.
{"material": "amorphous Dy₀.₈Si₀.₂O₁.₆ on InP", "family": "amorphous insulators on silicon, germanium and other cubic channels", "design": {"channel": "InP", "host": "Dy", "guest": "Si", "share": 0.2, "nitrogen": 0}, "what": "one periodic stack of amorphous Dy₀.₈Si₀.₂O₁.₆ and InP(001), with two interfaces", "formula": "Dy44In48O100P40Si11", "method": "A stack is periodic, with two abrupt interfaces on InP(001), and has no native oxide, interlayer, hydrogen or fixed charge. Both of the channel's faces end in In. The insulator has just enough extra anions to take the electrons of the faces' cut bonds. The insulator was melted and quenched between the faces by the learned potential PET-MAD, with every mass set to 25 u, under restraints that keep the channel whole, its back bonds free of anions, the anions apart and the film unpolarised. Then r²SCAN relaxed it for up to about eight steps at one k-point, with the channel's inner planes held, and lined up the two sides by the potentials at their atoms. The insulator's edges are medians over 6 cells of the glass alone, which PET-MAD quenched and r²SCAN relaxed. They are from PBE0 with 1/ε∞ of exact exchange, in one snapshot of PET-MAD's zero-point and 300 K vibrations. The channel's edges are HSE06's at r²SCAN's lattice, with the valence edge raised as spin–orbit coupling raises r²SCAN's. The code is our DFT code, but for the channel's lattice and spin–orbit shift and the glass's ε∞, which are VASP's.", "check_against_measurements": {"summary": "This method failed its check, against internal photoemission from one group on 12 channels and photoemission from seven groups on silicon. Between channels, a change in the insulator's conduction edge over the channel's valence edge was 0.68 eV off (root mean square), where 0.5 was allowed and predicting no change gives 0.70. A change of insulator was 0.69 eV off for electrons, against 0.64, and 0.87 for holes, against 0.92. Without silica, both were about twice as far off as predicting no change. Against internal photoemission, the conduction edges of insulators other than silica lay 0.5 eV too low on silicon, on average, and 0.5 eV too high on germanium. Barriers for holes were 0.7 eV too high on average, and Al₂O₃'s and HfO₂'s on silicon 0.9 to 2.3 eV too high. Nine of the alloy channels weren't compared, SiGe among them. The channel's gap, which the barrier for electrons subtracts, is unchecked, as are the density, the permittivity and the bonds.", "properties": {}}, "known_limit": "Where our DFT code holds a lanthanide's 4f shell in the core, it uses pslibrary's PAW files with an added f projector. That projector was set by agreement with VASP, so a repeat in VASP isn't wholly independent.", "caveats": ["The potential feels no long-range field, and it sets where the ions near the interface end up, and so the interface's dipole. Melting eight pairs again in r²SCAN moved their mean barriers by up to 0.7 eV, and the standard errors leave that out.", "A stack has a gap if r²SCAN gives it over 0.3 eV at its one k-point. The others are averaged in, and the mean is unsound if they are the majority.", "The learned potential treated Dy as Y. DFT has Dy with its 4f shell in the core, so the edges leave out any 4f levels.", "By our own rule, a cell is partly crystallised if its cations' strongest Bragg peak is over half a perfect crystal's. Glassy ones have 0.15 to 0.4 of it, and some lie between.", "The hybrid's gaps of these glasses can miss those of real films by about 2 eV either way. Silica's is 9.9 eV against a measured 8.9 (Afanas'ev and Stesmans, 2000)."], "this_stack": {"electron_barrier_ev": 3.187, "hole_barrier_ev": 1.606, "r2scan_gap_at_one_k_point_ev": 1.833}, "mean_of_all_stacks": {"electron_barrier_ev": 2.626, "hole_barrier_ev": 2.166, "percent_with_a_gap": 100.0}, "partly_crystallised": false, "strongest_bragg_peak_of_the_cations": 0.175, "mean_atom_of_the_channel_faces": {"bonds_to_insulator_anions": 2.188, "bonds_to_insulator_cations": 0.062, "bonds_along_the_face": 0.0, "share_with_under_four_bonds": 0.0}, "largest_force_left_ev_angstrom": 0.056, "quench_ps": 13.8, "structure_from_learned_potential": {"lattice_angstrom": [[11.81, 0.0, 0.0], [0.0, 11.81, 0.0], [0.0, 0.0, 33.118]], "sites_fractional": [["In", 0.0334, 0.0573, 0.4541], ["In", 0.2634, 0.2627, 0.4417], ["In", 0.9999, 0.4985, 0.4418], ["In", 0.2703, 0.7745, 0.4399], ["In", 0.4841, 0.9645, 0.4525], ["In", 0.7857, 0.2707, 0.4305], ["In", 0.5501, 0.5411, 0.4498], ["In", 0.7714, 0.7781, 0.4579], ["P", 0.1348, 0.3845, 0.399], ["P", 0.3877, 0.1207, 0.404], ["P", 0.1245, 0.8959, 0.4057], ["P", 0.3914, 0.6286, 0.404], ["P", 0.6265, 0.3863, 0.4004], ["P", 0.895, 0.1198, 0.3981], ["P", 0.6306, 0.8747, 0.4052], ["P", 0.878, 0.644, 0.4058], ["In", 0.0095, 0.2572, 0.3547], ["In", 0.2547, 0.0065, 0.3573], ["In", 0.0052, 0.7601, 0.3588], ["In", 0.261, 0.5094, 0.3565], ["In", 0.5012, 0.2511, 0.3566], ["In", 0.7488, 0.9988, 0.3578], ["In", 0.5085, 0.7567, 0.357], ["In", 0.7592, 0.5133, 0.3571], ["P", 0.125, 0.125, 0.312], ["P", 0.375, 0.375, 0.312], ["P", 0.125, 0.625, 0.312], ["P", 0.375, 0.875, 0.312], ["P", 0.625, 0.125, 0.312], ["P", 0.875, 0.375, 0.312], ["P", 0.625, 0.625, 0.312], ["P", 0.875, 0.875, 0.312], ["In", 0.0, 0.0, 0.2674], ["In", 0.25, 0.25, 0.2674], ["In", 0.0, 0.5, 0.2674], ["In", 0.25, 0.75, 0.2674], ["In", 0.5, 0.0, 0.2674], ["In", 0.75, 0.25, 0.2674], ["In", 0.5, 0.5, 0.2674], ["In", 0.75, 0.75, 0.2674], ["P", 0.125, 0.375, 0.2229], ["P", 0.375, 0.125, 0.2229], ["P", 0.125, 0.875, 0.2229], ["P", 0.375, 0.625, 0.2229], ["P", 0.625, 0.375, 0.2229], ["P", 0.875, 0.125, 0.2229], ["P", 0.625, 0.875, 0.2229], ["P", 0.875, 0.625, 0.2229], ["In", 0.0, 0.25, 0.1783], ["In", 0.25, 0.0, 0.1783], ["In", 0.0, 0.75, 0.1783], ["In", 0.25, 0.5, 0.1783], ["In", 0.5, 0.25, 0.1783], ["In", 0.75, 0.0, 0.1783], ["In", 0.5, 0.75, 0.1783], ["In", 0.75, 0.5, 0.1783], ["P", 0.125, 0.125, 0.1337], ["P", 0.375, 0.375, 0.1337], ["P", 0.125, 0.625, 0.1337], ["P", 0.375, 0.875, 0.1337], ["P", 0.625, 0.125, 0.1337], ["P", 0.875, 0.375, 0.1337], ["P", 0.625, 0.625, 0.1337], ["P", 0.875, 0.875, 0.1337], ["In", 0.0076, 0.9935, 0.0908], ["In", 0.2542, 0.2489, 0.0891], ["In", 0.0154, 0.4847, 0.0894], ["In", 0.2575, 0.7426, 0.0882], ["In", 0.5146, 0.9867, 0.0888], ["In", 0.7576, 0.2426, 0.0884], ["In", 0.499, 0.5012, 0.0879], ["In", 0.7488, 0.7514, 0.0892], ["P", 0.1454, 0.3763, 0.0398], ["P", 0.3827, 0.1138, 0.0498], ["P", 0.1311, 0.8714, 0.0452], ["P", 0.3838, 0.6277, 0.0399], ["P", 0.6315, 0.3719, 0.0449], ["P", 0.8888, 0.1119, 0.0418], ["P", 0.6279, 0.8628, 0.0379], ["P", 0.8869, 0.6208, 0.052], ["In", 0.0509, 0.2075, 0.0055], ["In", 0.2698, 0.9831, 0.0025], ["In", 0.0054, 0.7395, 0.0052], ["In", 0.2849, 0.5049, 0.9859], ["In", 0.4975, 0.2415, 0.0065], ["In", 0.7976, 0.9536, 0.0005], ["In", 0.4932, 0.7229, 0.9765], ["In", 0.7527, 0.5153, 0.0087], ["O", 0.2106, 0.3291, 0.7694], ["O", 0.3478, 0.9588, 0.6492], ["Dy", 0.1053, 0.4841, 0.5783], ["O", 0.8949, 0.7594, 0.747], ["O", 0.1177, 0.254, 0.8762], ["Dy", 0.9519, 0.5442, 0.8489], ["Dy", 0.171, 0.0203, 0.6204], ["Dy", 0.3996, 0.1066, 0.6914], ["O", 0.9392, 0.2318, 0.7661], ["O", 0.8564, 0.5079, 0.9576], ["O", 0.9454, 0.963, 0.8229], ["Dy", 0.6774, 0.7562, 0.6619], ["Dy", 0.6658, 0.6393, 0.7718], ["Dy", 0.7249, 0.0016, 0.6253], ["Dy", 0.9752, 0.9006, 0.5426], ["O", 0.4643, 0.4027, 0.6047], ["O", 0.4027, 0.597, 0.9449], ["Dy", 0.9534, 0.8508, 0.6914], ["O", 0.2708, 0.9981, 0.727], ["O", 0.6273, 0.0774, 0.5777], ["Dy", 0.0871, 0.9621, 0.7767], ["O", 0.9905, 0.3453, 0.5573], ["Si", 0.1846, 0.7549, 0.8361], ["O", 0.4334, 0.1077, 0.8249], ["O", 0.3929, 0.7491, 0.6444], ["O", 0.9266, 0.3854, 0.8917], ["Dy", 0.4418, 0.5739, 0.6259], ["Dy", 0.3603, 0.9741, 0.7841], ["O", 0.4186, 0.8862, 0.5785], ["O", 0.0426, 0.8729, 0.9136], ["Dy", 0.5926, 0.3989, 0.8346], ["O", 0.5622, 0.2389, 0.8745], ["O", 0.7805, 0.2387, 0.5645], ["O", 0.9831, 0.7525, 0.5013], ["Si", 0.1762, 0.4484, 0.7917], ["O", 0.7423, 0.0723, 0.7641], ["Dy", 0.9043, 0.2614, 0.6153], ["Dy", 0.0565, 0.6347, 0.7476], ["Dy", 0.5525, 0.971, 0.9556], ["O", 0.3018, 0.6825, 0.8265], ["O", 0.6376, 0.5962, 0.9685], ["Dy", 0.7576, 0.0714, 0.5286], ["O", 0.7243, 0.2262, 0.4869], ["Dy", 0.8734, 0.7893, 0.8106], ["O", 0.4251, 0.6101, 0.5578], ["O", 0.4554, 0.2714, 0.7213], ["Si", 0.4069, 0.7301, 0.7963], ["Si", 0.8164, 0.4421, 0.9173], ["Dy", 0.25, 0.8254, 0.6963], ["O", 0.715, 0.354, 0.9265], ["Si", 0.4346, 0.8709, 0.6273], ["O", 0.9445, 0.4912, 0.7144], ["Dy", 0.5407, 0.2524, 0.4851], ["O", 0.2081, 0.882, 0.8221], ["Dy", 0.1263, 0.1956, 0.7274], ["O", 0.8322, 0.5936, 0.8042], ["O", 0.8847, 0.3832, 0.4617], ["O", 0.7604, 0.0083, 0.9421], ["O", 0.6306, 0.458, 0.7693], ["O", 0.7861, 0.5401, 0.5536], ["O", 0.7745, 0.1594, 0.6477], ["O", 0.2348, 0.182, 0.6703], ["Dy", 0.4498, 0.0786, 0.5632], ["O", 0.1543, 0.1698, 0.4768], ["O", 0.6421, 0.6705, 0.4798], ["O", 0.7955, 0.9079, 0.4962], ["O", 0.2338, 0.438, 0.8367], ["O", 0.363, 0.5128, 0.6887], ["O", 0.7514, 0.3881, 0.6267], ["O", 0.4841, 0.6188, 0.7895], ["Dy", 0.2346, 0.2662, 0.933], ["Dy", 0.3174, 0.2836, 0.621], ["O", 0.398, 0.8897, 0.975], ["Si", 0.0096, 0.4156, 0.681], ["O", 0.0482, 0.5317, 0.5016], ["O", 0.202, 0.6956, 0.4898], ["O", 0.359, 0.792, 0.7563], ["Dy", 0.6234, 0.8867, 0.8593], ["O", 0.5661, 0.8959, 0.6395], ["Dy", 0.7036, 0.1668, 0.9099], ["O", 0.1146, 0.6943, 0.9601], ["O", 0.7325, 0.0403, 0.8592], ["O", 0.7715, 0.5364, 0.8854], ["O", 0.1048, 0.813, 0.7374], ["O", 0.1677, 0.6414, 0.6895], ["O", 0.1821, 0.7162, 0.8847], ["Dy", 0.4192, 0.4394, 0.7498], ["O", 0.6231, 0.7392, 0.7209], ["O", 0.1074, 0.8831, 0.6563], ["O", 0.5116, 0.0345, 0.7426], ["O", 0.7713, 0.9328, 0.6882], ["O", 0.2247, 0.4512, 0.9299], ["O", 0.1587, 0.9108, 0.5613], ["O", 0.4965, 0.2589, 0.5465], ["Dy", 0.8124, 0.5506, 0.6187], ["O", 0.466, 0.1726, 0.6307], ["O", 0.9872, 0.4557, 0.6337], ["O", 0.5264, 0.0702, 0.499], ["O", 0.4672, 0.8347, 0.8213], ["Dy", 0.5897, 0.2121, 0.7618], ["O", 0.04, 0.4713, 0.7954], ["O", 0.451, 0.3304, 0.8028], ["O", 0.8647, 0.805, 0.9743], ["O", 0.243, 0.5123, 0.626], ["Dy", 0.5368, 0.455, 0.9384], ["O", 0.2314, 0.3613, 0.5615], ["Si", 0.467, 0.1398, 0.8711], ["O", 0.1971, 0.1088, 0.7894], ["O", 0.8401, 0.9611, 0.5791], ["O", 0.5714, 0.4575, 0.5063], ["Dy", 0.8449, 0.1349, 0.8141], ["O", 0.9051, 0.1659, 0.887], ["O", 0.8504, 0.7164, 0.652], ["Dy", 0.8444, 0.1417, 0.7109], ["Dy", 0.658, 0.9187, 0.7438], ["Dy", 0.8276, 0.3857, 0.7624], ["Dy", 0.2871, 0.7869, 0.5442], ["O", 0.1227, 0.6633, 0.5586], ["Dy", 0.2758, 0.2405, 0.8253], ["Dy", 0.6199, 0.2686, 0.606], ["O", 0.3679, 0.8609, 0.4829], ["Si", 0.0808, 0.6628, 0.5112], ["Dy", 0.8958, 0.9639, 0.8924], ["O", 0.3785, 0.3497, 0.4763], ["O", 0.0303, 0.2648, 0.9467], ["Dy", 0.1161, 0.2013, 0.5438], ["Si", 0.9979, 0.2622, 0.8993], ["O", 0.7382, 0.2905, 0.8148], ["O", 0.0058, 0.0401, 0.7218], ["O", 0.7287, 0.2782, 0.7258], ["O", 0.6273, 0.6282, 0.6153], ["O", 0.4021, 0.353, 0.9702], ["Dy", 0.8301, 0.3758, 0.525], ["O", 0.4843, 0.4843, 0.8793], ["O", 0.9792, 0.2804, 0.6832], ["O", 0.6007, 0.8045, 0.9278], ["O", 0.693, 0.8187, 0.7994], ["O", 0.2747, 0.1399, 0.578], ["Si", 0.2304, 0.5275, 0.6753], ["O", 0.0652, 0.7033, 0.8177], ["O", 0.041, 0.1385, 0.5997], ["O", 0.1927, 0.127, 0.9777], ["O", 0.5852, 0.1516, 0.9642], ["Si", 0.0729, 0.7407, 0.9163], ["Dy", 0.7748, 0.6989, 0.9274], ["Dy", 0.6185, 0.6113, 0.5428], ["O", 0.3492, 0.1909, 0.8895], ["Dy", 0.3132, 0.5531, 0.8834], ["O", 0.9719, 0.067, 0.5125], ["O", 0.2299, 0.5454, 0.7637], ["O", 0.148, 0.4196, 0.6891], ["Dy", 0.3984, 0.4228, 0.5394], ["O", 0.9672, 0.6646, 0.8993], ["O", 0.7936, 0.8132, 0.8757], ["O", 0.5189, 0.0281, 0.8939]]}, "structure_after_r2scan": {"lattice_angstrom": [[11.81, 0.0, 0.0], [0.0, 11.81, 0.0], [0.0, 0.0, 33.118]], "sites_fractional": [["In", 0.0265, 0.0531, 0.4521], ["In", 0.2543, 0.2612, 0.4406], ["In", 0.9897, 0.4913, 0.4433], ["In", 0.2629, 0.7718, 0.4402], ["In", 0.4774, 0.9572, 0.453], ["In", 0.7766, 0.2665, 0.4301], ["In", 0.5407, 0.5314, 0.4507], ["In", 0.7631, 0.7686, 0.4588], ["P", 0.1269, 0.3843, 0.3987], ["P", 0.3845, 0.1191, 0.4048], ["P", 0.1202, 0.8942, 0.4049], ["P", 0.3856, 0.6258, 0.4048], ["P", 0.622, 0.3862, 0.3994], ["P", 0.8887, 0.1185, 0.397], ["P", 0.626, 0.8708, 0.4056], ["P", 0.8744, 0.6406, 0.4062], ["In", 0.006, 0.2545, 0.3546], ["In", 0.253, 0.0045, 0.3575], ["In", 0.0025, 0.7567, 0.359], ["In", 0.258, 0.5072, 0.3568], ["In", 0.4984, 0.2485, 0.3569], ["In", 0.7445, 0.9949, 0.3578], ["In", 0.5047, 0.7529, 0.3576], ["In", 0.7575, 0.5116, 0.3574], ["P", 0.125, 0.125, 0.312], ["P", 0.375, 0.375, 0.312], ["P", 0.125, 0.625, 0.312], ["P", 0.375, 0.875, 0.312], ["P", 0.625, 0.125, 0.312], ["P", 0.875, 0.375, 0.312], ["P", 0.625, 0.625, 0.312], ["P", 0.875, 0.875, 0.312], ["In", 0.0, 0.0, 0.2674], ["In", 0.25, 0.25, 0.2674], ["In", 0.0, 0.5, 0.2674], ["In", 0.25, 0.75, 0.2674], ["In", 0.5, 0.0, 0.2674], ["In", 0.75, 0.25, 0.2674], ["In", 0.5, 0.5, 0.2674], ["In", 0.75, 0.75, 0.2674], ["P", 0.125, 0.375, 0.2229], ["P", 0.375, 0.125, 0.2229], ["P", 0.125, 0.875, 0.2229], ["P", 0.375, 0.625, 0.2229], ["P", 0.625, 0.375, 0.2229], ["P", 0.875, 0.125, 0.2229], ["P", 0.625, 0.875, 0.2229], ["P", 0.875, 0.625, 0.2229], ["In", 0.0, 0.25, 0.1783], ["In", 0.25, 0.0, 0.1783], ["In", 0.0, 0.75, 0.1783], ["In", 0.25, 0.5, 0.1783], ["In", 0.5, 0.25, 0.1783], ["In", 0.75, 0.0, 0.1783], ["In", 0.5, 0.75, 0.1783], ["In", 0.75, 0.5, 0.1783], ["P", 0.125, 0.125, 0.1337], ["P", 0.375, 0.375, 0.1337], ["P", 0.125, 0.625, 0.1337], ["P", 0.375, 0.875, 0.1337], ["P", 0.625, 0.125, 0.1337], ["P", 0.875, 0.375, 0.1337], ["P", 0.625, 0.625, 0.1337], ["P", 0.875, 0.875, 0.1337], ["In", 0.0022, 0.9968, 0.0902], ["In", 0.2479, 0.2538, 0.0885], ["In", 0.0082, 0.4906, 0.0887], ["In", 0.2538, 0.7444, 0.0873], ["In", 0.5102, 0.9904, 0.0884], ["In", 0.7533, 0.2447, 0.0882], ["In", 0.4949, 0.5031, 0.0875], ["In", 0.7442, 0.7549, 0.0887], ["P", 0.132, 0.3759, 0.0387], ["P", 0.3705, 0.1125, 0.0501], ["P", 0.1172, 0.8666, 0.0447], ["P", 0.3712, 0.6212, 0.0389], ["P", 0.6188, 0.3656, 0.0448], ["P", 0.8742, 0.1077, 0.0414], ["P", 0.6135, 0.8588, 0.0382], ["P", 0.872, 0.618, 0.0503], ["In", 0.0313, 0.2082, 0.0054], ["In", 0.2533, 0.9835, 0.0036], ["In", 0.9849, 0.7404, 0.0034], ["In", 0.2658, 0.4951, 0.9846], ["In", 0.4804, 0.24, 0.0051], ["In", 0.777, 0.9504, 0.9992], ["In", 0.4667, 0.7159, 0.9746], ["In", 0.7315, 0.5123, 0.0079], ["O", 0.1679, 0.308, 0.7689], ["O", 0.3224, 0.9456, 0.6473], ["Dy", 0.0828, 0.473, 0.5763], ["O", 0.8709, 0.7535, 0.7469], ["O", 0.0853, 0.2398, 0.8748], ["Dy", 0.919, 0.5334, 0.8471], ["Dy", 0.1473, 0.011, 0.6177], ["Dy", 0.3737, 0.0956, 0.688], ["O", 0.9001, 0.2186, 0.7658], ["O", 0.8311, 0.493, 0.9568], ["O", 0.9066, 0.9488, 0.8217], ["Dy", 0.6553, 0.7439, 0.6619], ["Dy", 0.6265, 0.6229, 0.7715], ["Dy", 0.7, 0.9874, 0.6238], ["Dy", 0.9511, 0.9005, 0.5397], ["O", 0.4426, 0.3895, 0.6027], ["O", 0.376, 0.5901, 0.9425], ["Dy", 0.9259, 0.8413, 0.6903], ["O", 0.2371, 0.9979, 0.7228], ["O", 0.6014, 0.0685, 0.5783], ["Dy", 0.0474, 0.9434, 0.7768], ["O", 0.9672, 0.3332, 0.5558], ["Si", 0.1503, 0.7404, 0.8335], ["O", 0.3933, 0.0905, 0.8247], ["O", 0.3613, 0.736, 0.6388], ["O", 0.896, 0.3741, 0.8901], ["Dy", 0.4215, 0.5606, 0.6249], ["Dy", 0.3236, 0.9646, 0.7811], ["O", 0.3998, 0.88, 0.5765], ["O", 0.0111, 0.8632, 0.9102], ["Dy", 0.5527, 0.3792, 0.8325], ["O", 0.5281, 0.2226, 0.872], ["O", 0.7548, 0.2258, 0.5628], ["O", 0.9622, 0.7402, 0.5042], ["Si", 0.1393, 0.4301, 0.79], ["O", 0.7077, 0.061, 0.7615], ["Dy", 0.8804, 0.2469, 0.6134], ["Dy", 0.0283, 0.6216, 0.7447], ["Dy", 0.5294, 0.9639, 0.9547], ["O", 0.2667, 0.6685, 0.8232], ["O", 0.614, 0.5905, 0.9678], ["Dy", 0.7232, 0.0627, 0.5267], ["O", 0.7086, 0.2213, 0.4851], ["Dy", 0.8361, 0.7736, 0.8096], ["O", 0.4111, 0.5967, 0.5572], ["O", 0.4222, 0.2604, 0.7186], ["Si", 0.3703, 0.7199, 0.7933], ["Si", 0.7872, 0.4324, 0.9161], ["Dy", 0.2194, 0.8153, 0.6929], ["O", 0.6838, 0.3454, 0.924], ["Si", 0.4097, 0.8587, 0.6252], ["O", 0.9189, 0.4739, 0.7122], ["Dy", 0.5256, 0.246, 0.4833], ["O", 0.1739, 0.8673, 0.8198], ["Dy", 0.1087, 0.165, 0.7241], ["O", 0.7945, 0.5785, 0.8028], ["O", 0.8718, 0.3791, 0.4627], ["O", 0.732, 0.0007, 0.9411], ["O", 0.5854, 0.4404, 0.7675], ["O", 0.7709, 0.5299, 0.5553], ["O", 0.751, 0.1445, 0.646], ["O", 0.2091, 0.1676, 0.6654], ["Dy", 0.4252, 0.0703, 0.5619], ["O", 0.1462, 0.166, 0.4752], ["O", 0.6326, 0.6618, 0.4808], ["O", 0.7887, 0.9053, 0.4939], ["O", 0.1976, 0.4237, 0.8352], ["O", 0.3383, 0.5025, 0.6873], ["O", 0.7276, 0.3729, 0.6254], ["O", 0.4454, 0.6076, 0.7859], ["Dy", 0.2031, 0.257, 0.9312], ["Dy", 0.2913, 0.2748, 0.6182], ["O", 0.3773, 0.8841, 0.9765], ["Si", 0.9873, 0.397, 0.6799], ["O", 0.0403, 0.5242, 0.5023], ["O", 0.1829, 0.698, 0.4887], ["O", 0.3231, 0.7831, 0.7533], ["Dy", 0.5878, 0.8743, 0.858], ["O", 0.5403, 0.8807, 0.6392], ["Dy", 0.6723, 0.1587, 0.9076], ["O", 0.0869, 0.6885, 0.9575], ["O", 0.6954, 0.0275, 0.858], ["O", 0.7437, 0.5299, 0.8854], ["O", 0.0779, 0.8009, 0.7347], ["O", 0.1424, 0.6286, 0.6872], ["O", 0.1496, 0.7028, 0.8821], ["Dy", 0.3864, 0.428, 0.7489], ["O", 0.5959, 0.7229, 0.72], ["O", 0.0792, 0.8762, 0.6545], ["O", 0.4787, 0.0237, 0.7407], ["O", 0.7411, 0.9175, 0.6873], ["O", 0.1995, 0.441, 0.9287], ["O", 0.1385, 0.9015, 0.5598], ["O", 0.4732, 0.2483, 0.5437], ["Dy", 0.792, 0.5356, 0.6202], ["O", 0.4384, 0.1603, 0.6271], ["O", 0.9643, 0.4369, 0.6323], ["O", 0.5275, 0.0605, 0.4993], ["O", 0.4318, 0.8225, 0.8186], ["Dy", 0.5595, 0.2038, 0.758], ["O", 0.0037, 0.458, 0.7938], ["O", 0.411, 0.3128, 0.8012], ["O", 0.8407, 0.8004, 0.9728], ["O", 0.2201, 0.4947, 0.6243], ["Dy", 0.5118, 0.4531, 0.9361], ["O", 0.2101, 0.3527, 0.5586], ["Si", 0.4313, 0.1247, 0.8701], ["O", 0.1624, 0.0874, 0.7884], ["O", 0.8108, 0.952, 0.5758], ["O", 0.5623, 0.4457, 0.5072], ["Dy", 0.8073, 0.1215, 0.8122], ["O", 0.8713, 0.1552, 0.8857], ["O", 0.8282, 0.7029, 0.6529], ["Dy", 0.8164, 0.1312, 0.7101], ["Dy", 0.6242, 0.9064, 0.7424], ["Dy", 0.7996, 0.3727, 0.7617], ["Dy", 0.2671, 0.7791, 0.5448], ["O", 0.1151, 0.6529, 0.5585], ["Dy", 0.2372, 0.2231, 0.8244], ["Dy", 0.5959, 0.2563, 0.6044], ["O", 0.3571, 0.8591, 0.4834], ["Si", 0.0671, 0.6569, 0.512], ["Dy", 0.8616, 0.9531, 0.8905], ["O", 0.3707, 0.3534, 0.4731], ["O", 0.0008, 0.252, 0.9453], ["Dy", 0.0941, 0.1923, 0.5414], ["Si", 0.9656, 0.2502, 0.898], ["O", 0.7016, 0.2769, 0.8123], ["O", 0.975, 0.0251, 0.7212], ["O", 0.6994, 0.2695, 0.7235], ["O", 0.6072, 0.6137, 0.6158], ["O", 0.3837, 0.3507, 0.9695], ["Dy", 0.8063, 0.3662, 0.5249], ["O", 0.4536, 0.4753, 0.8769], ["O", 0.9569, 0.2619, 0.6819], ["O", 0.573, 0.7956, 0.9269], ["O", 0.6576, 0.805, 0.798], ["O", 0.2502, 0.1322, 0.5757], ["Si", 0.2058, 0.5141, 0.6734], ["O", 0.0307, 0.6895, 0.8154], ["O", 0.0146, 0.1227, 0.5959], ["O", 0.1727, 0.126, 0.9788], ["O", 0.5585, 0.1455, 0.9619], ["Si", 0.042, 0.7315, 0.9138], ["Dy", 0.7481, 0.6914, 0.9266], ["Dy", 0.6032, 0.6, 0.5434], ["O", 0.3157, 0.1793, 0.8888], ["Dy", 0.2816, 0.5407, 0.8809], ["O", 0.9631, 0.0637, 0.5097], ["O", 0.1962, 0.5248, 0.7614], ["O", 0.1253, 0.4055, 0.6874], ["Dy", 0.3797, 0.4147, 0.5379], ["O", 0.9356, 0.6551, 0.8976], ["O", 0.7587, 0.8032, 0.8744], ["O", 0.4832, 0.0141, 0.8936]]}, "definitions": "The barrier for holes is the channel's valence edge less the insulator's, and that for electrons is the insulator's conduction edge less the channel's. By our own rule, the glass's valence edge passes over one filled level for every 20 anions, which in oxides usually puts it 0.2 to 0.7 eV under the highest, and with nitrogen can put it further. Its conduction edge passes over up to as many empty levels that are spread over fewer than ten atoms.", "run_times": ["r²SCAN and HSE06 on the channel's crystal in our DFT code (8 atoms): 28 s on 16 vCPUs (AMD EPYC).", "melt, quench and vibrations of the glass with PET-MAD, 6 runs (104 atoms): 2,718 to 3,386 s each on 4 vCPUs (AMD EPYC).", "r²SCAN relaxation of the glass in our DFT code, 6 runs (104 atoms): 102 to 587 s each on 16 vCPUs (AMD EPYC, Intel Xeon).", "levels of the glass in our DFT code, once with HSE06 and twice with dielectric-dependent PBE0, 6 runs (104 atoms): 257 to 673 s each on 16 vCPUs (AMD EPYC, Intel Xeon).", "melt and quench of the insulator on the channel with PET-MAD, 10 runs (243 atoms): 909 to 1,371 s each on 16 vCPUs (AMD EPYC, Intel Xeon).", "r²SCAN relaxation of the stack in our DFT code, 10 runs (243 atoms): 251 to 944 s each on 16 vCPUs (AMD EPYC, Intel Xeon)."]}